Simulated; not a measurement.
{"formula": "Be3Al2Si6O18", "space_group": "P6/mcc", "property": "the electronic and static permittivities, Born charges and optical vibrations at Γ", "method": {"name": "the dielectric response, starting from the crystal as relaxed in r²SCAN0", "program": "our DFT code", "run_in": "r²SCAN0", "as_run": ["Our DFT code calculated the response to a field and the vibrations at Γ by perturbation theory in r²SCAN0, for the relaxed crystal. The force constants come from a coarser k-mesh than usual, and are corrected by the change that r²SCAN shows between the two."], "by_quantity": ["birefringence: r²SCAN0, of the electrons alone, at long wavelengths; in size", "refractive index: r²SCAN0, of the electrons alone, at long wavelengths"], "in_general": "Perturbation theory gives the electronic permittivity and, except in most magnets, the Born charges. Where it can't take the ground state's functional, another stands in. Harmonic vibrations give the ions' part. Against measurements, r²SCAN's electronic permittivity was typically 5% off (HSE06's 2%), at worst 31% high or 66% low, and the top frequency 3%. Across 120 crystals, r²SCAN's static permittivity was typically 4% off below 20, and 21% above. Our DFT code gives the electrons' response and force constants. A repeat uses VASP. Our own scripts take slopes where runs give only forces or Berry phases, impose symmetry and sum rules, find the modes, and apply Gonze and Lee's formulas."}, "notes": ["Our DFT code calculated the response to a field and the vibrations at Γ by perturbation theory in r²SCAN0, for the relaxed crystal. The force constants come from a coarser k-mesh than usual, and are corrected by the change that r²SCAN shows between the two."], "structure": {"cell": {"a": 9.163, "c": 9.165}, "sites": [["Be", "6f", 0.5, 0, 0.25], ["Al", "4c", "1/3", "2/3", 0.25], ["Si", "12l", 0.1159, 0.3882, 0], ["O", "12l", 0.0738, 0.763, 0], ["O", "24m", 0.1454, 0.4993, 0.1452]], "relaxed_in": "r²SCAN0", "starting_structure": "a measured one from the Crystallography Open Database"}, "values": {"electronic_permittivity": 2.33, "static_permittivity": 5.1, "refractive_index": 1.526, "birefringence": 0.002, "lowest_optical_vibration_at_Γ_in_cm⁻¹": 134, "highest_vibration_at_Γ_without_the_longitudinal_shift_in_cm⁻¹": 1289, "highest_vibration_at_Γ_with_the_longitudinal_shift_in_cm⁻¹": 1328}, "notes_on_the_results": {"notes": ["Electronic permittivity ε∞, with the ions held: 2.33 in the plane of a and b and 2.33 along c, with a mean of 2.33. Well below the gap and above the vibrations, the mean gives a refractive index of 1.526, and the birefringence is 0.002, with the lower index for a field along c.", "Born charges in e, as means over directions: Be +1.89 (principal values +1.31, +2.14 and +2.22), Al +3.03, Si +3.38 (principal values +3.05, +3.14 and +3.94), O1 −1.78 (principal values −3.19, −1.09 and −1.08), O2 −1.77 (principal values −2.38, −1.82 and −1.12).", "Static permittivity, with the ions free and the cell held: 5.00 in the plane of a and b and 5.21 along c, with a mean of 5.07. Of the 2.74 that the ions add to the mean, 0.66 comes from the vibration at 499 cm⁻¹ (kinetic energy 64% O, 17% Si and 16% Al), 0.29 from that at 527 cm⁻¹ (68% O, 18% Al and 13% Si) and 0.28 from that at 438 cm⁻¹ (70% O, 18% Be and 11% Si). The lowest vibration that adds 0.1 or more is at 375 cm⁻¹ (72% Al and 21% O), and adds 0.22. The polar vibrations' mean frequency, weighted by what each adds and taken over inverse squares, is 519 cm⁻¹. That leaves out those under 265 cm⁻¹, which together add only 0.05.", "Optical vibrations at Γ, without the longitudinal shift, run from 134 to 1289 cm⁻¹, and number 171. The lowest one's kinetic energy is 80% O and 11% Al, and the highest one's 80% O and 16% Si. With the field that a long polar wave brings, the highest frequency in any direction is 1328 cm⁻¹, and that vibration's kinetic energy is 71% O and 27% Si."]}, "run_times": {"this_calculation": ["Our DFT code, r²SCAN0 DFPT Γ-point phonons with their ground state (58 atoms, 2×2×2 k-mesh): 38 min on 32 vCPUs (Intel Xeon).", "Our DFT code, r²SCAN DFPT Γ-point phonons with their ground state, 2 runs (58 atoms): 6.5 min (2×2×2 k-mesh) and 11 min (3×3×3 k-mesh) on 16 vCPUs.", "Our DFT code, r²SCAN0 single point (58 atoms, 2×2×2 k-mesh): 70 s on 16 vCPUs (AMD EPYC).", "Our DFT code, r²SCAN0 DFPT permittivity and Born charges with their ground state (58 atoms, 2×2×2 k-mesh): 10 min on 32 vCPUs (Intel Xeon).", "Together these used 31 vCPU-hours."]}}